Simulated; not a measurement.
{"formula": "PbIn2SnCl6", "space_group": "R3", "property": "electric field gradients and quadrupole couplings", "method": {"name": "r²SCAN+rVV10", "program": "dft", "known_error": "In our tests on 74 crystals, 83 quadrupole couplings of various elements lay typically 10% from the measured ones, and within 25% four times in five, though small ones can be far off."}, "notes": ["The gradients are for atoms at rest. Vzz is the tensor's principal value of largest size. A coupling is the size of eQVzz/h, for the isotope's tabulated quadrupole moment Q (Stone, IAEA, INDC(NDS)-0833, 2021). A site's number counts its element's sites in the structure's order.", "Spin–orbit coupling is left out, which can move the gradients at and beside Pb, In and Sn. In our tests it moved some heavy elements' by next to nothing, and Bi's in Bi₂Se₃ by over half.", "We haven't compared a gradient at Pb with measurement, so the known error doesn't cover it.", "The remaining notes are on the crystal's structure and ground state.", "Without spin–orbit coupling, the gap in r²SCAN+rVV10 of a halide of Tl or Pb is typically about 10% too narrow.", "With spin–orbit coupling a gap in r²SCAN+rVV10 is usually too narrow, so it needn't be nearer the real one than the gap without."], "caution": "The crystal's structure or ground state is in some doubt; see the notes after the results.", "structure": {"cell": {"a": 8.084, "c": 15.442}, "sites": [["Pb", "3a", 0, 0, 0], ["In", "3a", 0, 0, 0.259], ["In", "3a", 0, 0, 0.7598], ["Sn", "3a", 0, 0, 0.5031], ["Cl", "9b", 0.0643, 0.4225, 0.7856], ["Cl", "9b", 0.068, 0.6355, 0.2821]], "relaxed_in": "r²SCAN+rVV10", "starting_structure": "a calculated one from the Alexandria database"}, "values": {"sites": {"Pb": {"Vzz_1e21_V_per_m2": -12.3, "asymmetry": 0.0}, "In1": {"Vzz_1e21_V_per_m2": -4.28, "asymmetry": 0.0, "isotope": "115In", "quadrupole_coupling_size_MHz": 80.0, "highest_NQR_line_MHz": 13.3}, "In2": {"Vzz_1e21_V_per_m2": -3.34, "asymmetry": 0.0, "isotope": "115In", "quadrupole_coupling_size_MHz": 62.3, "highest_NQR_line_MHz": 10.4}, "Sn": {"Vzz_1e21_V_per_m2": -8.93, "asymmetry": 0.0}, "Cl1": {"Vzz_1e21_V_per_m2": 6.28, "asymmetry": 0.54, "Vzz_axis": "at 14° to its shortest bond (to Pb)", "isotope": "35Cl", "quadrupole_coupling_size_MHz": 12.4, "highest_NQR_line_MHz": 6.5}, "Cl2": {"Vzz_1e21_V_per_m2": 8.14, "asymmetry": 0.51, "Vzz_axis": "towards a neighbouring Sn", "isotope": "35Cl", "quadrupole_coupling_size_MHz": 16.1, "highest_NQR_line_MHz": 8.39}}}, "ground_state": {"method": "r²SCAN+rVV10", "program": "dft", "energy_above_hull_meV_per_atom": 63, "magnetic_order": "none"}, "notes_on_the_results": {"notes": ["By Löwdin's projections, Cl1's p orbital along the axis of Vzz holds 1.73 electrons, and the two across it 1.85 each on average; Cl2's p orbital along the axis of Vzz holds 1.71 electrons, and the two across it 1.86 each on average. These counts move charge from anions to cations, so they compare only between sites with like neighbours, and to about 0.03 electron. In our tests an imbalance of under 0.2 electron followed the gradient poorly.", "The remaining notes are on the crystal's structure and ground state.", "The crystal's relaxation moved far from the starting structure."]}, "run_times": {"this_property": ["r²SCAN+rVV10 single point with electric field gradients (10 atoms, 162 k-points): 26 s on 4 vCPUs (Intel Xeon).", "r²SCAN+rVV10 single point (10 atoms, 162 k-points): 30 s on 4 vCPUs (Intel Xeon).", "Together these used 3.7 vCPU-minutes."]}}